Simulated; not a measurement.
{"series": "Core levels after adsorption of light diatomic gases on bare Ge(100), with buckled dimers (p(2×2))", "what_changes": "the molecule", "about": "These values are gathered from the members' own records, and the series may have further members that aren't given here. A pair of members is compared in the methods that have both. The methods disagree on it if two put it in opposite orders, each by more than any stated margin, and it's otherwise too close to tell if one is within that margin. Signs are counted likewise. A percentage is null where the mean size is within the margin. Agreement between methods doesn't show that they're right.", "quantities": [{"quantity": "O 1s binding energy from the clean face's vacuum level, in eV", "methods_and_checks": ["Plane-wave PAW DFT in VASP 6.6.1, as the difference of total energies with and without a core hole, corrected on a surface for the hole's periodic images. Each functional takes the same structure, which r²SCAN+rVV10 in our DFT code relaxed, mostly from a learned potential's proposal. Each element's binding energies are tied to one measured line, so the functionals' agreement on their size shows little, and it's their changes between members that test them. The runs have a frozen core, and on our test molecules r²SCAN's 2p shifts of Al, Si, P and S were on average 6 to 7% larger than all-electron PySCF's, by up to 0.6 eV, and some metals' were off by as large a share or more. A small shift whose initial- and final-state parts nearly cancel can be off by a larger one. A member with unlike atoms of an element gives the sort that its note names. Unless the quantity names an element, that atom can be of another element from one member to the next, as the one that binds comes first. Outside metals each face has its own zero, its vacuum level, so a change of binding energy between faces includes that of their potentials, and spectra wouldn't show it as it stands. Members can differ in their site and coverage, and their own records have the known errors."], "members": [{"member": "CO", "note": "1s of O in CO, bonded to C; its own record has a doubt. Its energy was slow to settle, probably as electrons drifted into a level that the hole pulls down, so every functional's value may include some or all of that transfer.", "r²SCAN": 538.31, "HSE06": 538.43, "PBEsol": 538.14}, {"member": "O2", "note": "1s of O in O2, bonded to O, and to Ge of the surface; its own record has a doubt. Its energy was slow to settle, probably as electrons drifted into a level that the hole pulls down, so every functional's value may include some or all of that transfer.", "r²SCAN": 535.71, "HSE06": 535.65, "PBEsol": 535.89}], "agreement": {"margin": 0.1, "all methods": {"on_each_member's_sign": {"agree": 2, "disagree": 0}, "on_each_pair's_order": {"agree": 1, "disagree": 0}}, "HSE06 against r²SCAN": {"on_each_member's_sign": {"agree": 2, "disagree": 0}, "on_each_pair's_order": {"agree": 1, "disagree": 0}, "mean_difference": 0.03, "mean_absolute_difference_as_percent_of_the_mean_size": 0.0, "mean_absolute_difference_in_changes_between_members_as_percent_of_their_mean_size": 6.9}, "PBEsol against r²SCAN": {"on_each_member's_sign": {"agree": 2, "disagree": 0}, "on_each_pair's_order": {"agree": 1, "disagree": 0}, "mean_difference": 0.005, "mean_absolute_difference_as_percent_of_the_mean_size": 0.0, "mean_absolute_difference_in_changes_between_members_as_percent_of_their_mean_size": 13.5}}}, {"quantity": "shift from the substrate's own line, of a surface atom that the species has changed, in eV", "methods_and_checks": ["Plane-wave PAW DFT in VASP 6.6.1, as the difference of total energies with and without a core hole, corrected on a surface for the hole's periodic images. Each functional takes the same structure, which r²SCAN+rVV10 in our DFT code relaxed, mostly from a learned potential's proposal. Each element's binding energies are tied to one measured line, so the functionals' agreement on their size shows little, and it's their changes between members that test them. The runs have a frozen core, and on our test molecules r²SCAN's 2p shifts of Al, Si, P and S were on average 6 to 7% larger than all-electron PySCF's, by up to 0.6 eV, and some metals' were off by as large a share or more. A small shift whose initial- and final-state parts nearly cancel can be off by a larger one. A member with unlike atoms of an element gives the sort that its note names. Unless the quantity names an element, that atom can be of another element from one member to the next, as the one that binds comes first. Outside metals each face has its own zero, its vacuum level, so a change of binding energy between faces includes that of their potentials, and spectra wouldn't show it as it stands. Members can differ in their site and coverage, and their own records have the known errors."], "members": [{"member": "CO", "note": "3d5/2 of surface Ge bonded to 3 Ge, and to C of the species", "r²SCAN": 0.52, "HSE06": 0.54, "PBEsol": 0.47}, {"member": "O2", "note": "3d5/2 of surface Ge bonded to 3 Ge, and to O of the species", "r²SCAN": 0.09, "HSE06": 0.11, "PBEsol": 0.09}], "agreement": {"margin": 0.1, "all methods": {"on_each_member's_sign": {"agree": 1, "disagree": 0, "too_close_to_tell": 1}, "on_each_pair's_order": {"agree": 1, "disagree": 0}}, "HSE06 against r²SCAN": {"on_each_member's_sign": {"agree": 1, "disagree": 0, "too_close_to_tell": 1}, "on_each_pair's_order": {"agree": 1, "disagree": 0}, "mean_difference": 0.02, "mean_absolute_difference_as_percent_of_the_mean_size": 6.6, "mean_absolute_difference_in_changes_between_members_as_percent_of_their_mean_size": 0.0}, "PBEsol against r²SCAN": {"on_each_member's_sign": {"agree": 1, "disagree": 0, "too_close_to_tell": 1}, "on_each_pair's_order": {"agree": 1, "disagree": 0}, "mean_difference": -0.025, "mean_absolute_difference_as_percent_of_the_mean_size": 8.2, "mean_absolute_difference_in_changes_between_members_as_percent_of_their_mean_size": 11.6}}}]}